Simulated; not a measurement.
{"formula": "Rb4H4Te2O10·10H2O", "space_group": "P-1", "property": "a calculation that gave no result", "of": {"calculation": "Bader's analysis"}, "method": {"name": "Bader's analysis, for the crystal as relaxed in r²SCAN", "program": "dft"}, "notes": ["The remaining notes are on the crystal's structure and ground state.", "The gap in r²SCAN is typically 20 to 30% too narrow, by our tests."], "structure": {"cell": {"a": 7.071, "b": 8.3, "c": 9.348, "alpha": 101.89, "beta": 98.27, "gamma": 94.76}, "sites": [["Rb", "2i", 0.0564, 0.0434, 0.2056], ["Rb", "2i", 0.4406, 0.6328, 0.7095], ["H", "2i", 0.0047, 0.5579, 0.1834], ["H", "2i", 0.086, 0.8568, 0.5012], ["H", "2i", 0.0974, 0.4525, 0.3734], ["H", "2i", 0.1079, 0.3553, 0.696], ["H", "2i", 0.1781, 0.3326, 0.4739], ["H", "2i", 0.2089, 0.3654, 0.032], ["H", "2i", 0.2111, 0.6594, 0.0202], ["H", "2i", 0.2811, 0.2073, 0.9425], ["H", "2i", 0.3086, 0.642, 0.1752], ["H", "2i", 0.3329, 0.9345, 0.9133], ["H", "2i", 0.3612, 0.736, 0.41], ["H", "2i", 0.4103, 0.8862, 0.0624], ["Te", "2i", 0.368, 0.0718, 0.6105], ["O", "2i", 0.0797, 0.4648, 0.7473], ["O", "2i", 0.1486, 0.1772, 0.5803], ["O", "2i", 0.2091, 0.5877, 0.0903], ["O", "2i", 0.2142, 0.4113, 0.4147], ["O", "2i", 0.2176, 0.8497, 0.5513], ["O", "2i", 0.2157, 0.2474, 0.0266], ["O", "2i", 0.2983, 0.8649, 0.9816], ["O", "2i", 0.3812, 0.0749, 0.8107], ["O", "2i", 0.4048, 0.0526, 0.3997], ["O", "2i", 0.4578, 0.7175, 0.3448]], "relaxed_in": "r²SCAN", "starting_structure": "a calculated one from the Materials Project"}, "ground_state": {"method": "r²SCAN", "program": "dft", "energy_above_hull_meV_per_atom": 0, "magnetic_order": "none"}, "notes_on_the_results": {"notes": ["The DFT code has no result, since this run didn't finish."]}, "run_times": {"this_calculation": ["r²SCAN single point with Bader charges, stopped by an error, 3 runs (50 atoms, 80 k-points): 58 s to 2.4 min each on 16 vCPUs (AMD EPYC), summing to 4.5 min."]}}